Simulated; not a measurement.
{"property": "binding of a point defect to a dislocation", "host": "Si", "host_structure": "diamond-cubic", "dislocation": "90° Shockley partial", "burgers_vector": "1/6⟨112⟩, 2.22 Å long", "line": "⟨110⟩", "glide_plane": "{111}", "form": "glide set, with the single-period reconstruction, which in r²SCAN lies 0.06 eV/Å above the lowest form found", "defect": "Te in place of Si", "series": ["Substitutes for Si, and its vacancy, at the 90° Shockley partial (single period) in Si, by defect", "Te in place of Si at the dislocations of Si, by dislocation", "Substitutional Te at the 90° Shockley partial (single period) in diamond-cubic elements, by host"], "definition": "The defect's energy in the perfect crystal less that at its best place found at the core, each over the same cell without it, so that a positive value means attraction. The defect is defined by the atoms added and removed, and may take any shape. The main value has the Fermi level at the middle of each method's own gap, and on each side the charge that HSE06 makes stable there, among those found. The cores' own bands keep their filling.", "cell": "A periodic cell of 576 atoms, 15.4 Å long along the line, has two straight dislocations of opposite sign, joined by a ribbon of intrinsic stacking fault. Each lies 19 Å from the nearest other, and the cell was strained to cancel its mean stress, except along the line. One dislocation takes the defect.", "method": "Plane-wave PAW DFT in our DFT code, at 0 K, with no vibrations or spin–orbit coupling. Every run has a cutoff of 330 eV (the middle of its fade, and below the program's default for many elements) and Gaussian smearing of 0.01 eV. r²SCAN relaxed the structures, at its own lattice. The values in HSE06 and a dielectric-dependent r²SCAN hybrid (8.5% exact exchange, which is 1/ε∞ in r²SCAN) are single points on those. Each supercell's energy follows our DFT code's search for lower electronic states, magnetic ones included. The reference is a perfect supercell of 576 atoms with the same length along the line. Forces are under 0.02 eV/Å, at the k-point (¼, ¼, ¼). Charged cells have Kumagai and Oba's correction, with r²SCAN's static permittivity (a mean of 11.7), and the two cells are aligned by the potential at the atoms farthest from the cores. A charge counts only where our own test finds its carriers bound to the defect, and not spread through the cell or along a core. A carrier that only a hybrid's own relaxation would trap is missed.", "search": "At the core the learned potential PET-MAD made 64 relaxations, from unlike sites and from random leaps. At each charge of the main search another learned potential relaxed 44 starts. DFT relaxed 23 structures: the lowest of those and some sites picked for their strain or bonding, and at other charges its own lowest and some with a bond opened. The perfect crystal was searched likewise, with 6 in DFT.", "known_errors": "This kind of calculation missed its small check against measurements. In Si, r²SCAN binds neutral O 44% and neutral B 90% more strongly than measured, and neutral Au 53% more weakly, though measurements average over sites. A weaker check of sites, mostly against images of nitride alloys, passed with 9 of 10: in eight cases in GaN, AlN and diamond (four from one experiment) r²SCAN puts the solute on the observed side of the core, as its size alone would, and in GaN it picks the dislocation that gathers more Al, but not the one that gathers more Mg. Binding energies in other hosts, and the charge levels, are unchecked. In 15 repeats, a cell with 1.8 times the atoms changed r²SCAN's binding by 0.025 eV (3%) on average, and by up to 0.08 eV (20%) for a charged dopant in GaAs. In 5, a longer line changed it by 0.016 eV (1%) on average. In 29 random cases, two searches from different seeds, one twice as wide and neither with exchanges of atoms, gave main values within 0.05 eV in 25. For a vacancy and an interstitial in SiC they differed by 0.6 and 0.7 eV (19 and 66%). In 6 cases the energy at some charge differed by over 0.1 eV, so the other charges and the levels are less sure. On 67 bindings in 14 semiconductors, r²SCAN in VASP differed by 0.024 eV (2%) on average, and at most by 0.18 eV (43%), for Cu in InP. That leaves out five in which VASP ended in another spin state, and those in which it gave no value. In 58 tests of r²SCAN, PBEsol and RPBE on small cells, these settings gave forces within 0.5% of those at 600 eV with the default cores.", "doubts": ["Some of these results are doubtful; see the notes after them."], "charge": {"at_the_core": 0, "in_the_perfect_crystal": 2}, "binding_energy_eV": {"r²SCAN": 1.17, "HSE06": 0.99, "dielectric-dependent r²SCAN hybrid": 1.1}, "agreement": "All find attraction. They span 0.18 eV, or 17% of their mean size.", "by_charge": {"+2": {"r²SCAN at the core": "4 Si at 2.58–2.79 Å, 0.0 μB, and metastable, as freeing carriers to a band gains 0.19 eV", "r²SCAN in the perfect crystal": "4 Si at 2.63 Å, 0.0 μB"}, "+1": {"r²SCAN at the core": "4 Si at 2.57–2.96 Å, 1.0 μB", "r²SCAN in the perfect crystal": "4 Si at 2.65–2.66 Å, 1.0 μB", "binding_eV": {"r²SCAN": 1.04, "HSE06": 1.08}}, "0": {"r²SCAN at the core": "4 Si at 2.56–2.91 Å, 0.0 μB", "r²SCAN in the perfect crystal": "4 Si at 2.67 Å, 0.0 μB", "binding_eV": {"r²SCAN": 1.49, "HSE06": 1.63}}, "−1": {"r²SCAN at the core": "4 Si at 2.56–2.78 Å, 1.0 μB, but not stable while the clean core is neutral, so the core itself may hold these carriers", "r²SCAN in the perfect crystal": "not calculated"}, "−2": {"r²SCAN at the core": "4 Si at 2.55–2.79 Å, 0.0 μB, but not stable while the clean core is neutral, so the core itself may hold these carriers", "r²SCAN in the perfect crystal": "leaves electrons in a band"}}, "charge_levels": {"about": "Transitions between the charges that count, in eV above the perfect crystal's valence edge, so with no shallow, hydrogen-like ones. HSE06 has only the charges that r²SCAN makes stable in or near its gap, at the core or in the crystal. The core's are given only within the window in which the clean core stays neutral, as judged by the clean array's bands and by opening a bond to trap two carriers.", "r²SCAN": {"crystal's_gap": 0.77, "in_the_perfect_crystal": {"+2/+1": 0.42, "+1/0": 0.67}, "window": [0.08, 0.59], "at_the_core": {"+1/0": 0.22}, "binding_eV_with_the_Fermi_level_at_the_window's_ends": [0.7, 1.41]}, "HSE06": {"crystal's_gap": 1.15, "in_the_perfect_crystal": {"+2/+1": 0.76, "+1/0": 1.02}, "window": [0.1, 0.98], "at_the_core": {"+1/0": 0.48}, "binding_eV_with_the_Fermi_level_at_the_window's_ends": [0.41, 1.58]}}, "by_place": {"about": "r²SCAN's binding at each unlike place that it relaxed, with the charge 0 there and in the perfect crystal.", "columns": ["x from the core's middle (Å)", "y", "the clean site's volume (% over the crystal's)", "nearest atoms", "binding (eV)"], "rows": [[-1.0, -0.4, 0.0, "4 Si at 2.56–2.91 Å", 1.49], [1.2, -0.4, -1.2, "4 Si at 2.55–2.88 Å", 1.45], [4.4, -0.4, 0.0, "3 Si at 2.59–2.60 Å", 1.06], [2.5, 0.4, 0.8, "4 Si at 2.56–2.76 Å", 0.97], [4.3, -0.4, 0.0, "4 Si at 2.58–2.81 Å", 0.95], [-2.3, 0.4, 1.1, "4 Si at 2.56–2.77 Å", 0.92], [0.6, 3.4, 6.3, "4 Si at 2.64–2.86 Å", 0.65], [-0.4, -3.7, -6.1, "4 Si at 2.56–2.64 Å", 0.18], [-8.3, 9.9, 0.0, "4 Si at 2.65–2.67 Å", 0.1, "between the dislocations"]]}, "structures_in_r²SCAN": {"about": "Of the main states. Atoms are given in Å from the guest, with z along the line, and at the core y normal to {111}. The crystal's nearest neighbours are 2.36 Å apart. A Löwdin charge depends on its basis, and suits only a comparison of the two places.", "clean_core": {"period_ang": 3.85, "in_7.70_ang_of_line": {"rings_of_3_4_5_or_7_atoms": {"5": 2, "7": 6}, "atoms_without_their_four_usual_neighbours": {}}, "shortest_and_longest_bonds_ang": {"Si–Si": [2.31, 2.45]}, "least_and_greatest_bond_angle_deg": [97, 134]}, "at_the_core": {"ang_from_the_core's_middle": 1.1, "side": "level with its middle", "clean_site's_Voronoi_volume_percent_over_the_crystal's": 0.0, "clean_site's_neighbours": {"Si": 4}, "electron's_potential_energy_at_the_clean_site_over_the_far_atoms'_eV": -0.08, "nearest_atoms": "4 Si at 2.56–2.91 Å", "ang_off_its_site": 0.32, "host_atoms_that_moved_over_0.3_bonds": 0, "Lowdin_charge_e": 0.36, "moment_added_to_the_cell_muB": 0.0, "atoms": ["Te 0.00 0.00 0.00", "Si -1.08 0.88 -2.16", "Si -0.43 -2.55 0.12", "Si -1.34 0.89 2.06", "Si 2.46 -0.08 -1.55", "Si 2.25 -0.08 2.51", "Si 3.28 0.78 0.47", "Si 0.00 -0.11 3.64", "Si -0.66 3.19 -1.80", "Si 0.65 -3.22 -1.83", "Si -3.34 0.11 -1.90", "Si -0.71 3.19 2.08", "Si 0.61 -3.27 2.08", "Si 0.14 -0.09 -4.00", "Si 2.79 -2.38 -1.66", "Si -3.52 0.09 1.99", "Si -2.67 -3.09 0.12", "Si 2.73 -2.37 2.21"]}, "in_the_perfect_crystal": {"nearest_atoms": "4 Si at 2.63 Å", "ang_off_its_site": 0.0, "host_atoms_that_moved_over_0.3_bonds": 0, "Lowdin_charge_e": 0.43, "moment_added_to_the_cell_muB": 0.0, "charge_correction_eV": 0.26, "atoms": ["Te 0.00 0.00 0.00", "Si 1.24 -0.88 2.14", "Si 1.24 -0.88 -2.14", "Si 0.00 2.63 0.00", "Si -2.48 -0.88 0.00", "Si -0.02 0.02 -3.91", "Si -0.02 0.02 3.91", "Si 3.40 0.02 -1.93", "Si 3.40 0.02 1.93", "Si 2.28 3.18 0.00", "Si -3.38 0.02 1.97", "Si -3.38 0.02 -1.97", "Si -1.14 3.18 -1.97", "Si 1.12 -3.21 1.93", "Si 1.12 -3.21 -1.93", "Si -1.14 3.18 1.97", "Si -2.24 -3.21 0.00"]}}, "notes_on_the_results": {"doubts": ["With the guest replaced by Si again, the dislocation relaxed up to 0.42 eV below the clean cell in r²SCAN. In every method such a fall is taken off the binding of each state whose core has changed in that way, which the main one's hasn't. A state that is only about halfway there is unsure by the whole fall, and a level includes any difference between its two charges' falls."]}, "run_times": ["r²SCAN relaxation of the host alone in the dipole's cell, with a search for lower electronic states, in our DFT code (576 atoms): 340 s on 32 vCPUs (AMD EPYC).", "a search of a defect's sites and shapes, with the learned potential PET-MAD, 2 runs (576 atoms): 169 to 189 s each on 16 vCPUs (AMD EPYC, Intel Xeon).", "r²SCAN relaxation of the defect in the dipole's cell, with a search for lower electronic states, in our DFT code, 23 runs (576 atoms): 28 to 136 s each on one H100.", "relaxations with a learned potential, and not DFT, 9 runs (576 atoms): 3 to 14 s each on one shared H100.", "r²SCAN relaxation of the host after the guest has left, in the dipole's cell, with a search for lower electronic states, in our DFT code, 4 runs (576 atoms): 26 to 28 s each on one H100.", "HSE06 single point of the defect in the dipole's cell, with a search for lower electronic states, in our DFT code, 4 runs (576 atoms): 50 to 52 s each on one H100.", "HSE06 single point of the host alone in the dipole's cell, with a search for lower electronic states, in our DFT code (576 atoms): 47 s on one H200.", "HSE06 single point of the host after the guest has left, in the dipole's cell, with a search for lower electronic states, in our DFT code (576 atoms): 46 s on one H100.", "r²SCAN relaxation of carriers that the clean core traps, in the dipole's cell, with a search for lower electronic states, in our DFT code, 2 runs (576 atoms): 328 to 1,663 s each on 32 vCPUs (AMD EPYC).", "dielectric-dependent r²SCAN hybrid single point of the defect in the dipole's cell, with a search for lower electronic states, in our DFT code (576 atoms): 68 s on one H100.", "dielectric-dependent r²SCAN hybrid single point of the host alone in the dipole's cell, with a search for lower electronic states, in our DFT code (576 atoms): 59 s on one H200.", "r²SCAN relaxation of the host alone in the perfect supercell, with a search for lower electronic states, in our DFT code (576 atoms): 321 s on 32 vCPUs (AMD EPYC).", "r²SCAN relaxation of the defect in the perfect supercell, with a search for lower electronic states, in our DFT code, 6 runs (576 atoms): 28 to 78 s each on one H100.", "HSE06 single point of the defect in the perfect supercell, with a search for lower electronic states, in our DFT code, 3 runs (576 atoms): 50 to 53 s each on one H100.", "HSE06 single point of the host alone in the perfect supercell, with a search for lower electronic states, in our DFT code (576 atoms): 47 s on one H100.", "dielectric-dependent r²SCAN hybrid single point of the defect in the perfect supercell, with a search for lower electronic states, in our DFT code (576 atoms): 67 s on one H100.", "dielectric-dependent r²SCAN hybrid single point of the host alone in the perfect supercell, with a search for lower electronic states, in our DFT code (576 atoms): 56 s on one H200."]}